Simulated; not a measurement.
{"material": "Tl(0001) on BaO-ended BaZrO₃(001) (cubic perovskite structure)", "family": "metal films on oxides and halides", "design": {"metal": "Tl(0001)", "substrate": "BaZrO3(001):BaO"}, "interface": "Tl(0001) on BaO-ended BaZrO₃(001) (cubic perovskite structure)", "metal_structure": "hcp", "model": "A clean film on a clean face, at 0 K. It is strained to a common cell with at least six of its atoms to a layer, and never to a smaller one or a multiple of that, even where the two lattices match, so it usually meets the face at many different sites. The work of adhesion is the work to part them, or twice the metal's surface energy if that is less. The contact angle follows from it by the Young–Dupré equation.", "method": "r²SCAN+rVV10 with PAW, in the DFT code. The learned potential PET-MAD searched for the face's reconstruction and the film's placing, and DFT relaxed the lowest that it found, with the ceramic's lower half held and the film's outer layers rigid. There is no dipole correction. Each material's crystal, the ceramic's surface energy and the metal's were calculated once beforehand, and aren't among this design's timed runs. The crystals are from the DFT code, and a surface energy whose method isn't given above is from the DFT code.", "check_against_measurements": {"summary": "The work of adhesion was compared with published wetting, mostly read at second hand (Harding 1970, Ogino 1973, Li 1992, Gladkikh 2015, and others). Nearly all is of liquid drops, whose works were divided by 0.78, the median ratio of the liquids' measured tensions to the calculated surface energies. On 46 pairs, changes were 0.73 J/m² off, against 0.84 for predicting none, but changes of substrate alone were no better than predicting none, and Fe, Co and Ni on silica came out about 1 J/m² too low. So the least change is supported only for a change of metal. A single contact angle, fitted to all pairs, does better, at 0.60. Pairs that reacted in the laboratory were left out, though some are allowed here, such as Ti on MgO. The angle was not scored, and the height and the barrier are unchecked. Three pairs that were found later, on Y₂O₃ and BaTiO₃, were missed by 0.4 to 0.6 J/m², and leave those figures nearly as they are. Only 16 of the listed crystals were compared, so the rest are unchecked, as are films of Sb, Bi and compounds.", "properties": {"work of adhesion": {"bar": "missed, with an error in a change of 0.73 J/m² where at most 0.45 was allowed, and 73% of signs right where 80% were needed", "least_change_taken_as_resolved": "0.8 J/m²"}}, "failed": {"a work of adhesion's change between two substrates": "an error in a change of 0.68 J/m², against a bar of 0.45 and 0.60 for predicting no change"}}, "work_of_adhesion_J_per_m2": 0.58, "work_to_part_J_per_m2": 0.58, "work_to_part_before_sides_relax_J_per_m2": 0.67, "work_to_part_by_PET_MAD_J_per_m2": 0.36, "given_back_as_sides_relax_J_per_m2": {"film": 0.09, "ceramic": 0.01}, "contact_angle_degrees": 77, "metal_surface_energy_J_per_m2": 0.47, "ceramic_surface_energy_mean_of_both_faces_J_per_m2": 1.36, "first_layer_above_highest_ceramic_atom_angstrom": 3.01, "first_layer_to_nearest_ceramic_atom": {"Tl–Ba": {"least_angstrom": 3.59, "mean_angstrom": 3.67, "film_atoms": 14, "film_atoms_near_the_least": 14, "near_means_within_angstrom": 0.35}, "Tl–O": {"least_angstrom": 2.55, "mean_angstrom": 3.4, "film_atoms": 14, "film_atoms_near_the_least": 6, "near_means_within_angstrom": 0.35}, "Tl–Zr": {"least_angstrom": 4.6, "mean_angstrom": 5.32, "film_atoms": 14, "film_atoms_near_the_least": 6, "near_means_within_angstrom": 0.35}}, "in_the_top_angstrom_of_a_cell_of_the_bare_face": "1 O and 1 Ba", "area_angstrom2": 140.7, "film_principal_strains": [-0.0187, -0.0288], "angle_as_laid_between_film_shortest_in_plane_bond_and_face_shortest_repeat_degrees": 15.3, "k_mesh": [4, 1, 1], "electron_barrier_with_HSE06_edges_eV": 1.78, "ceramic_HSE06_gap_on_its_mesh_eV": 4.71, "barrier_range_over_the_middle_atoms_eV": 0.64, "barrier_definition": "The bulk's HSE06 conduction edge, lined up on the electrostatic potential at the slab's middle atoms, less the slab's r²SCAN+rVV10 Fermi level. The range is the span of those atoms' line-ups. That span is between single sites of a thin, relaxed slab, and isn't the mean's error. In 173 test designs the innermost atoms alone moved the mean by at most about 0.25 eV.", "structure_relaxed_by_PET_MAD": {"cell_angstrom": [[4.193, 4.193, 0.0], [-16.773, 16.773, 0.0], [0.0, 0.0, 28.972]], "elements": ["Ba", "Ba", "Ba", "Ba", "Ba", "Ba", "Ba", "Ba", "O", "O", "O", "O", "O", "O", "O", "O", "Zr", "Zr", "Zr", "Zr", "Zr", "Zr", "Zr", "Zr", "O", "O", "O", "O", "O", "O", "O", "O", "O", "O", "O", "O", "O", "O", "O", "O", "Ba", "Ba", "Ba", "Ba", "Ba", "Ba", "Ba", "Ba", "O", "O", "O", "O", "O", "O", "O", "O", "Zr", "Zr", "Zr", "Zr", "Zr", "Zr", "Zr", "Zr", "O", "O", "O", "O", "O", "O", "O", "O", "O", "O", "O", "O", "O", "O", "O", "O", "Tl", "Tl", "Tl", "Tl", "Tl", "Tl", "Tl", "Tl", "Tl", "Tl", "Tl", "Tl", "Tl", "Tl", "Tl", "Tl", "Tl", "Tl", "Tl", "Tl", "Tl", "Tl", "Tl", "Tl", "Tl", "Tl", "Tl", "Tl", "Tl", "Tl", "Tl", "Tl", "Tl", "Tl", "Tl", "Tl", "Tl", "Tl", "Tl", "Tl", "Tl", "Tl", "Tl", "Tl", "Tl", "Tl", "Tl", "Tl", "Tl", "Tl", "Tl", "Tl", "Tl", "Tl", "Tl", "Tl"], "positions_angstrom": [[-12.634, 12.627, 11.56], [-12.598, 16.779, 11.614], [-8.4, 8.4, 11.594], [-8.376, 12.567, 11.594], [-4.19, 4.173, 11.614], [-4.15, 8.335, 11.56], [0.035, -0.037, 11.577], [-0.04, 4.232, 11.576], [-6.301, 14.686, 11.728], [-10.495, 14.69, 11.723], [-2.089, 10.478, 11.723], [-6.284, 10.472, 11.727], [2.076, 6.304, 11.728], [-2.08, 6.303, 11.675], [-10.472, 18.879, 11.676], [-14.664, 18.855, 11.728], [-10.492, 10.49, 9.67], [-10.489, 14.679, 9.654], [-6.29, 6.286, 9.655], [-6.286, 10.477, 9.67], [-2.096, 2.094, 9.66], [-2.095, 6.286, 9.66], [-14.682, 14.68, 9.66], [2.092, 2.099, 9.661], [-8.389, 14.67, 9.649], [-12.576, 14.67, 9.633], [-4.193, 10.483, 9.65], [-8.388, 10.479, 9.665], [0.007, 6.282, 9.635], [-4.198, 6.286, 9.643], [-12.588, 18.868, 9.644], [-0.001, 2.094, 9.657], [-10.481, 12.58, 9.652], [-10.484, 16.768, 9.641], [-6.294, 8.384, 9.649], [-6.292, 12.579, 9.668], [-2.096, 4.186, 9.646], [-2.101, 8.391, 9.636], [-14.681, 16.78, 9.64], [2.097, 4.192, 9.658], [-12.58, 12.58, 7.491], [-12.58, 16.773, 7.491], [-8.387, 8.387, 7.491], [-8.387, 12.58, 7.491], [-4.193, 4.193, 7.491], [-4.193, 8.387, 7.491], [0.0, 0.0, 7.491], [-0.0, 4.193, 7.491], [-10.483, 10.483, 7.491], [-10.483, 14.676, 7.491], [-6.29, 6.29, 7.491], [-6.29, 10.483, 7.491], [-2.097, 2.097, 7.491], [-2.097, 6.29, 7.491], [-14.676, 14.676, 7.491], [2.097, 2.097, 7.491], [-10.483, 10.483, 5.516], [-10.483, 14.677, 5.516], [-6.29, 6.29, 5.516], [-6.29, 10.483, 5.516], [-2.096, 2.097, 5.516], [-2.096, 6.29, 5.516], [-14.676, 14.677, 5.516], [2.097, 2.097, 5.516], [-8.387, 14.676, 5.502], [-12.58, 14.676, 5.502], [-4.194, 10.483, 5.502], [-8.387, 10.483, 5.502], [-0.0, 6.29, 5.502], [-4.194, 6.29, 5.502], [-12.58, 18.87, 5.502], [-0.0, 2.097, 5.502], [-10.483, 12.58, 5.5], [-10.483, 16.773, 5.5], [-6.29, 8.386, 5.5], [-6.29, 12.58, 5.5], [-2.097, 4.193, 5.5], [-2.097, 8.386, 5.5], [-14.677, 16.773, 5.5], [2.096, 4.193, 5.5], [-1.668, 14.215, 14.309], [-2.225, 10.567, 14.271], [-3.863, 16.43, 15.325], [-4.533, 12.9, 15.322], [-6.203, 18.733, 14.272], [-6.742, 15.101, 14.306], [-8.489, 21.081, 15.302], [-9.401, 17.772, 15.084], [-10.777, 23.331, 14.283], [-11.825, 20.215, 15.202], [-13.332, 25.912, 15.198], [-14.407, 22.762, 14.283], [-15.773, 28.344, 15.091], [-16.649, 25.052, 15.302], [-4.221, 10.919, 17.824], [-1.03, 11.926, 17.711], [-6.573, 13.495, 17.95], [-3.267, 14.38, 17.946], [-9.028, 15.731, 17.697], [-5.842, 16.735, 17.83], [-11.336, 18.276, 17.983], [-8.084, 19.123, 17.912], [-13.871, 20.635, 17.757], [-10.496, 21.603, 17.93], [-16.124, 23.038, 17.926], [-12.9, 23.857, 17.746], [-18.603, 25.451, 17.915], [-15.256, 26.39, 17.984], [-1.362, 13.912, 20.714], [-2.26, 10.617, 20.714], [-3.758, 16.308, 20.714], [-4.656, 13.013, 20.714], [-6.154, 18.704, 20.714], [-7.052, 15.409, 20.714], [-8.55, 21.1, 20.714], [-9.448, 17.806, 20.714], [-10.946, 23.496, 20.714], [-11.845, 20.202, 20.714], [-13.342, 25.892, 20.714], [-14.241, 22.598, 20.714], [-15.738, 28.289, 20.714], [-16.637, 24.994, 20.714], [-4.157, 11.116, 23.472], [-0.862, 12.015, 23.472], [-6.553, 13.512, 23.472], [-3.258, 14.411, 23.472], [-8.949, 15.908, 23.472], [-5.655, 16.807, 23.472], [-11.346, 18.305, 23.472], [-8.051, 19.203, 23.472], [-13.742, 20.701, 23.472], [-10.447, 21.599, 23.472], [-16.138, 23.097, 23.472], [-12.843, 23.996, 23.472], [-18.534, 25.493, 23.472], [-15.239, 26.392, 23.472]]}, "structure_relaxed_by_DFT": {"cell_angstrom": [[4.193, 4.193, 0.0], [-16.773, 16.773, 0.0], [0.0, 0.0, 28.972]], "elements": ["Ba", "Ba", "Ba", "Ba", "Ba", "Ba", "Ba", "Ba", "O", "O", "O", "O", "O", "O", "O", "O", "Zr", "Zr", "Zr", "Zr", "Zr", "Zr", "Zr", "Zr", "O", "O", "O", "O", "O", "O", "O", "O", "O", "O", "O", "O", "O", "O", "O", "O", "Ba", "Ba", "Ba", "Ba", "Ba", "Ba", "Ba", "Ba", "O", "O", "O", "O", "O", "O", "O", "O", "Zr", "Zr", "Zr", "Zr", "Zr", "Zr", "Zr", "Zr", "O", "O", "O", "O", "O", "O", "O", "O", "O", "O", "O", "O", "O", "O", "O", "O", "Tl", "Tl", "Tl", "Tl", "Tl", "Tl", "Tl", "Tl", "Tl", "Tl", "Tl", "Tl", "Tl", "Tl", "Tl", "Tl", "Tl", "Tl", "Tl", "Tl", "Tl", "Tl", "Tl", "Tl", "Tl", "Tl", "Tl", "Tl", "Tl", "Tl", "Tl", "Tl", "Tl", "Tl", "Tl", "Tl", "Tl", "Tl", "Tl", "Tl", "Tl", "Tl", "Tl", "Tl", "Tl", "Tl", "Tl", "Tl", "Tl", "Tl", "Tl", "Tl", "Tl", "Tl", "Tl", "Tl"], "positions_angstrom": [[-12.621, 12.608, 11.531], [-12.58, 16.778, 11.602], [-8.402, 8.399, 11.586], [-8.374, 12.565, 11.586], [-4.19, 4.192, 11.602], [-4.166, 8.346, 11.53], [0.034, -0.041, 11.566], [-0.04, 4.227, 11.566], [-6.301, 14.669, 11.709], [-10.488, 14.701, 11.698], [-2.073, 10.478, 11.698], [-6.297, 10.472, 11.709], [2.081, 6.303, 11.71], [-2.121, 6.301, 11.67], [-10.475, 18.845, 11.67], [-14.663, 18.854, 11.71], [-10.489, 10.484, 9.661], [-10.486, 14.677, 9.642], [-6.29, 6.287, 9.642], [-6.289, 10.478, 9.661], [-2.097, 2.093, 9.656], [-2.097, 6.288, 9.656], [-14.678, 14.676, 9.656], [2.093, 2.097, 9.655], [-8.389, 14.671, 9.632], [-12.576, 14.673, 9.621], [-4.194, 10.483, 9.642], [-8.389, 10.482, 9.646], [0.003, 6.286, 9.635], [-4.2, 6.29, 9.613], [-12.586, 18.871, 9.632], [-0.002, 2.094, 9.646], [-10.483, 12.579, 9.642], [-10.483, 16.767, 9.613], [-6.295, 8.384, 9.631], [-6.291, 12.577, 9.646], [-2.095, 4.187, 9.633], [-2.1, 8.391, 9.62], [-14.68, 16.776, 9.635], [2.094, 4.192, 9.646], [-12.58, 12.58, 7.491], [-12.58, 16.773, 7.491], [-8.387, 8.387, 7.491], [-8.387, 12.58, 7.491], [-4.193, 4.193, 7.491], [-4.193, 8.387, 7.491], [0.0, 0.0, 7.491], [0.0, 4.193, 7.491], [-10.483, 10.483, 7.491], [-10.483, 14.676, 7.491], [-6.29, 6.29, 7.491], [-6.29, 10.483, 7.491], [-2.097, 2.097, 7.491], [-2.097, 6.29, 7.491], [-14.676, 14.676, 7.491], [2.097, 2.097, 7.491], [-10.483, 10.483, 5.516], [-10.483, 14.677, 5.516], [-6.29, 6.29, 5.516], [-6.29, 10.483, 5.516], [-2.096, 2.097, 5.516], [-2.096, 6.29, 5.516], [-14.676, 14.677, 5.516], [2.097, 2.097, 5.516], [-8.387, 14.676, 5.502], [-12.58, 14.676, 5.502], [-4.194, 10.483, 5.502], [-8.387, 10.483, 5.502], [-0.0, 6.29, 5.502], [-4.194, 6.29, 5.502], [-12.58, 18.87, 5.502], [-0.0, 2.097, 5.502], [-10.483, 12.58, 5.5], [-10.483, 16.773, 5.5], [-6.29, 8.386, 5.5], [-6.29, 12.58, 5.5], [-2.097, 4.193, 5.5], [-2.097, 8.386, 5.5], [-14.677, 16.773, 5.5], [2.096, 4.193, 5.5], [-1.622, 14.138, 14.286], [-2.239, 10.549, 14.244], [-3.865, 16.358, 15.19], [-4.606, 12.905, 15.19], [-6.22, 18.726, 14.244], [-6.826, 15.15, 14.286], [-8.558, 21.077, 15.211], [-9.594, 17.919, 14.756], [-10.828, 23.348, 14.252], [-11.929, 20.24, 15.094], [-13.301, 25.806, 15.095], [-14.389, 22.716, 14.253], [-15.621, 28.138, 14.748], [-16.659, 24.985, 15.211], [-4.046, 11.119, 17.713], [-0.843, 12.116, 17.314], [-6.466, 13.663, 17.752], [-3.106, 14.496, 17.752], [-8.847, 15.925, 17.32], [-5.65, 16.916, 17.713], [-11.217, 18.371, 17.786], [-7.948, 19.201, 17.72], [-13.758, 20.794, 17.606], [-10.393, 21.701, 17.755], [-16.034, 23.15, 17.755], [-12.748, 23.978, 17.608], [-18.536, 25.595, 17.72], [-15.172, 26.52, 17.786], [-1.366, 13.905, 20.427], [-2.265, 10.61, 20.427], [-3.762, 16.301, 20.427], [-4.661, 13.007, 20.427], [-6.159, 18.698, 20.427], [-7.057, 15.403, 20.427], [-8.555, 21.094, 20.427], [-9.453, 17.799, 20.427], [-10.951, 23.49, 20.427], [-11.85, 20.195, 20.427], [-13.347, 25.886, 20.427], [-14.246, 22.591, 20.427], [-15.743, 28.282, 20.427], [-16.642, 24.988, 20.427], [-4.162, 11.11, 23.186], [-0.867, 12.008, 23.186], [-6.558, 13.506, 23.186], [-3.263, 14.404, 23.186], [-8.954, 15.902, 23.186], [-5.66, 16.801, 23.186], [-11.35, 18.298, 23.186], [-8.056, 19.197, 23.186], [-13.746, 20.694, 23.186], [-10.452, 21.593, 23.186], [-16.143, 23.09, 23.186], [-12.848, 23.989, 23.186], [-18.539, 25.487, 23.186], [-15.244, 26.385, 23.186]]}, "run_times": ["search of a film's placings with PET-MAD (136 atoms): 141 s on 16 vCPUs (AMD EPYC).", "r²SCAN+rVV10 relaxation of a slab, 5 runs (56 to 136 atoms): 61 to 258 s each on 16 vCPUs (AMD EPYC).", "r²SCAN+rVV10 relaxation of a joined cell (136 atoms): 476 s on 16 vCPUs (Intel Xeon).", "r²SCAN+rVV10 relaxation of a bare slab, 2 runs (80 atoms): 158 to 187 s each on 16 vCPUs (AMD EPYC, Intel Xeon).", "r²SCAN+rVV10 relaxation of a bare film in the DFT code, 2 runs (56 atoms): 96 to 349 s each on 16 vCPUs (Intel Xeon).", "r²SCAN+rVV10 single point of a crystal (5 atoms): 5 s on 16 vCPUs (AMD EPYC).", "HSE06 single point of a crystal (5 atoms): 6 s on 16 vCPUs (AMD EPYC).", "r²SCAN+rVV10 single point of a joined cell (136 atoms): 78 s on 16 vCPUs (AMD EPYC)."]}